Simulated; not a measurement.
{"formula": "Hf2AsP", "space_group": "P6_3/mmc", "property": "plasma frequency and Fermi velocity", "method": {"name": "r²SCAN", "program": "The DFT code and BoltzTraP2 26.3.1", "known_error": "In our tests on 28 metals, its plasma frequencies missed the measured ones by 13% in the median and were mostly too high, most of all in the magnets Fe and FeSn, at 1.7 and 2.6 times the measured."}, "notes": ["BoltzTraP2 interpolated the bands from 720 irreducible k-points. The sums over the Fermi surface are at 300 K, without spin–orbit coupling. The plasma frequency is Drude's, unscreened. All electrons are taken to have one mean free path λ, which isn't calculated. Correlations that make electrons heavier are left out."], "values": {"plasma_frequency_eV": 3.11, "rms_fermi_velocity_1e5_m_per_s": 5.51, "resistivity_times_mean_free_path_1e-16_ohm_m2": 30.5, "lowest_plasma_frequency_eV": 2.43, "highest_plasma_frequency_eV": 3.4, "resistivity_times_mean_free_path_along_best_axis_1e-16_ohm_m2": 26.3, "resistivity_times_mean_free_path_along_worst_axis_1e-16_ohm_m2": 44.8}, "structure": {"cell": {"a": 3.716, "c": 12.517}, "sites": [["Hf", "4f", "1/3", "2/3", 0.6118], ["As", "2c", "1/3", "2/3", 0.25], ["P", "2a", 0, 0, 0]], "relaxed_in": "r²SCAN", "starting_structure": "a calculated one from the Alexandria database"}, "ground_state": {"method": "r²SCAN", "program": "dft", "energy_above_hull_meV_per_atom": 0, "magnetic_order": "none"}, "notes_on_the_results": {"notes": ["The plasma frequency is 3.40 eV in the ab plane and 2.43 along c, with a root mean square of 3.11. On their own k-mesh, these sums have 0.23 states per eV and atom at the Fermi level.", "The resistivity times λ is 26.3 × 10⁻¹⁶ Ω m² in the ab plane and 44.8 along c, with a harmonic mean of 30.5."]}, "run_times": {"this_property": ["r²SCAN single point with band energies, 2 runs (8 atoms, 484 k-points): 20 s (bands at 60 k-points) and 28 s (bands at 144 k-points) on 4 vCPUs (AMD EPYC).", "r²SCAN single point with band energies, 5 runs (8 atoms, 484 k-points): from 12 s (bands at 325 k-points) to 19 s (bands at 720 k-points) on 16 vCPUs (AMD EPYC), summing to 77 s.", "BoltzTraP2, band interpolation and Boltzmann transport, 4 runs (8 atoms, 7 bands): from 11 s (144 irreducible k-points) to 15 s (720 irreducible k-points) on 4 vCPUs (AMD EPYC), summing to 49 s.", "Together these used 27 vCPU-minutes."]}}